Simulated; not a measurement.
{"formula": "NaTlNpCl6", "space_group": "P-31c", "property": "band gap", "method": {"name": "HSE06, without phonons or spin–orbit coupling", "program": "dft", "known_error": "We have no test on such magnets, and in our tests on four magnetic dioxides of actinides HSE06 missed the measured gap by 0.3 eV on average."}, "notes": ["The least direct gap is taken within one spin.", "HSE06's band edges were sought on its k-mesh, at points where the ground state's bands lie at or near their edges, and where its own levels pointed to a narrower gap. So a place that symmetry doesn't fix is usually taken from those bands, and is only rough.", "Spin–orbit coupling, which is left out, splits a partly filled f shell, and may change this gap markedly.", "Coordinates of k are in the reciprocal axes of the conventional cell.", "The remaining notes are on the crystal's structure and ground state.", "A partly filled 5f shell has several states in r²SCAN, and a calculation can end in one that is up to 0.1 eV per atom above the lowest, with another gap and another ranking of the magnetic orders.", "The ground state's moments on neptunium are the spins alone, without the orbital moments that spin–orbit coupling brings. The real moments on neptunium, and their order, may be quite different, or they may vanish.", "r²SCAN puts the filled 5f levels of neptunium too high and the empty ones too low, so the real gap may be much wider than r²SCAN's, as it was by 1.5 to 2 eV in our tests of three dioxides.", "r²SCAN+rVV10 can choose the wrong magnetic order, or give one to a crystal that really has none."], "caution": "Some of these results are doubtful; see the notes after them.", "values": {"band_gap_eV": 2.96, "gap_type": "between opposite spins", "valence_top_at": "Γ", "conduction_bottom_at": "near k = (0.33, 0.33, 0.42)", "least_direct_gap_eV": 3.09, "least_direct_gap_at": "Γ", "band_gap_with_spin_orbit_eV": null}, "structure": {"cell": {"a": 7.057, "c": 12.997}, "sites": [["Na", "2c", "1/3", "2/3", 0.25], ["Tl", "2b", 0, 0, 0], ["Np", "2d", "2/3", "1/3", 0.25], ["Cl", "12i", 0.0172, 0.3784, 0.6345]], "relaxed_in": "r²SCAN+rVV10", "starting_structure": "a calculated one from the Alexandria database"}, "ground_state": {"method": "r²SCAN+rVV10", "program": "dft", "energy_above_hull_meV_per_atom": 19, "band_gap_eV": 1.76, "band_gap_with_spin_orbit_eV": 1.57, "magnetic_order": "ferromagnetic", "kind_of_order_is_decided_in_this_method": false}, "notes_on_the_results": {"notes": ["The valence top is in the minority spin, and the conduction bottom in the other.", "HSE06's state is the lower of two that were found with the d or f orbitals filled differently, by 17 meV per atom.", "HSE06 with spin–orbit coupling isn't set up here for magnets. The change that the coupling makes in r²SCAN+rVV10 would leave a gap of 2.77 eV, but what it does to this partly filled shell there needn't hold in HSE06.", "The remaining notes are on the crystal's structure and ground state.", "The magnetic order is undecided, since the lowest states are too close to rank with confidence. The spins lie 7.1 Å or more apart and hardly couple, so they would be paramagnetic at all but the lowest temperatures.", "The gap depends on the order: in r²SCAN+rVV10 and on the same k-points, another state, with opposed spins and no net moment, has a gap that is 0.07 eV wider."]}, "run_times": {"this_property": ["HSE06 single point with band energies (18 atoms, 18 k-points, bands at 5 k-points, spin-polarised): 7.8 min on 16 vCPUs (Intel Xeon).", "HSE06 single point with band energies (18 atoms, 18 k-points, bands at 5 k-points, spin-polarised): 3.9 min on 32 vCPUs (Intel Xeon).", "PBEsol+U single point, 6 runs (18 atoms, 2×2×2 k-mesh, spin-polarised): 25 s to 5.9 min each on 4 vCPUs (Intel Xeon), summing to 26 min.", "PBEsol+U search for the lowest filling of the orbitals (18 atoms, 2×2×2 k-mesh, spin-polarised, light settings): 15 min on 4 vCPUs (Intel Xeon).", "Together these used 6.9 vCPU-hours."]}}